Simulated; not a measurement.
{"formula": "Sr3CoTaO7", "space_group": "Fmm2", "property": "electric field gradients and quadrupole couplings", "method": {"name": "r²SCAN+U (U = 2.3 eV on Co)", "program": "dft", "known_error": "In our tests on 74 crystals, none a known magnet or with a U, 83 quadrupole couplings lay typically 10% from the measured ones, but small ones can be far off, and in four salts with nearly degenerate d orbitals Fe's Mössbauer splittings were mostly 1.6 to 3 times too large."}, "notes": ["The gradients are for atoms at rest. Vzz is the tensor's principal value of largest size. A coupling is the size of eQVzz/h, for the isotope's tabulated quadrupole moment Q (Stone, IAEA, INDC(NDS)-0833, 2021). A site's number counts its element's sites in the structure's order.", "Spin–orbit coupling is left out, which can move the gradients at and beside Ta. In our tests it moved some heavy elements' by next to nothing, and Bi's in Bi₂Se₃ by over half.", "The gradients are those of the magnetic state, whose order, uneven filling of the orbitals or slight distortion can give a site a gradient or an asymmetry that the structure's symmetry forbids. Where it makes a site's atoms differ, the largest is given. An NQR line leaves out the hyperfine field of that order, which would split it.", "The remaining notes are on the crystal's structure and ground state.", "In our tests on oxides, the gap in r²SCAN with a U missed measured ones by 0.5 eV on average, and was about as often too wide as too narrow.", "r²SCAN+U can choose the wrong magnetic order, or give one to a crystal that really has none.", "With a U, an order of the d orbitals can distort a crystal far more than it really does."], "caution": "Some of these results are doubtful; see the notes after them.", "structure": {"cell": {"a": 5.523, "b": 5.582, "c": 21.136}, "sites": [["Sr", "4a", 0, 0, 0], ["Sr", "4a", 0, 0, 0.1634], ["Sr", "4a", 0, 0, 0.3737], ["Co", "4a", 0, 0, 0.5776], ["Ta", "4a", 0, 0, 0.7785], ["O", "4a", 0, 0, 0.4838], ["O", "4a", 0, 0, 0.6886], ["O", "4a", 0, 0, 0.8755], ["O", "8b", 0.25, 0.25, 0.0853], ["O", "8b", 0.25, 0.25, 0.2831]], "relaxed_in": "r²SCAN+U (U = 2.3 eV on Co)", "starting_structure": "a calculated one from the Materials Project"}, "values": {"sites": {"Sr1": {"Vzz_1e21_V_per_m2": 1.38, "asymmetry": 0.63, "isotope": "87Sr", "quadrupole_coupling_size_MHz": 10.2, "highest_NQR_line_MHz": 1.64}, "Sr2": {"Vzz_1e21_V_per_m2": 3.32, "asymmetry": 0.26, "isotope": "87Sr", "quadrupole_coupling_size_MHz": 24.5, "highest_NQR_line_MHz": 4.06}, "Sr3": {"Vzz_1e21_V_per_m2": -6.91, "asymmetry": 0.15, "isotope": "87Sr", "quadrupole_coupling_size_MHz": 50.9, "highest_NQR_line_MHz": 8.47}, "Co": {"Vzz_1e21_V_per_m2": 18.5, "asymmetry": 0.45, "Vzz_axis": "along b", "isotope": "59Co", "quadrupole_coupling_size_MHz": 188, "highest_NQR_line_MHz": 39.3}, "Ta": {"Vzz_1e21_V_per_m2": -12.8, "asymmetry": 0.22, "isotope": "181Ta", "quadrupole_coupling_size_MHz": 983, "highest_NQR_line_MHz": 209}, "O1": {"Vzz_1e21_V_per_m2": 2.66, "asymmetry": 0.88, "isotope": "17O", "quadrupole_coupling_size_MHz": 1.65, "highest_NQR_line_MHz": 0.444}, "O2": {"Vzz_1e21_V_per_m2": -1.09, "asymmetry": 0.03, "isotope": "17O", "quadrupole_coupling_size_MHz": 0.677, "highest_NQR_line_MHz": 0.203}, "O3": {"Vzz_1e21_V_per_m2": -0.66, "asymmetry": 0.14, "isotope": "17O", "quadrupole_coupling_size_MHz": 0.408, "highest_NQR_line_MHz": 0.122}, "O4": {"Vzz_1e21_V_per_m2": 7.44, "asymmetry": 0.07, "isotope": "17O", "quadrupole_coupling_size_MHz": 4.61, "highest_NQR_line_MHz": 1.38}, "O5": {"Vzz_1e21_V_per_m2": -1.74, "asymmetry": 0.44, "isotope": "17O", "quadrupole_coupling_size_MHz": 1.08, "highest_NQR_line_MHz": 0.313}}}, "ground_state": {"method": "r²SCAN+U", "program": "dft", "energy_above_hull_meV_per_atom": 40, "magnetic_order": "antiferromagnetic", "kind_of_order_is_decided_in_this_method": false}, "notes_on_the_results": {"notes": ["By Löwdin's projections, Co's d orbitals hold 6.92 electrons, and dxy + dx²−y² − (dxz + dyz)/2 − dz² is +0.68, with z along the axis of Vzz. These counts move charge from anions to cations, so they compare only between sites with like neighbours, and to about 0.03 electron. A positive imbalance makes Vzz more positive, but uneven p orbitals, which aren't counted, often outweigh it.", "Where the asymmetry is near 1, Vzz's sign and axis say little.", "The remaining notes are on the crystal's structure and ground state.", "The crystal's structure is within 0.1 Å of space group I4mm.", "The crystal's relaxation began in space group P4mm with 24 atoms in the primitive cell, and didn't keep that symmetry.", "Another structure of this formula, one from the Materials Project in space group Aea2, lies 14 meV per atom below the crystal.", "The electrons with a U may settle in several states, and this is the lowest that a search found in this cell."]}, "run_times": {"this_property": ["r²SCAN+U single point with electric field gradients (48 atoms, 77 k-points, spin-polarised): 6.4 min on 16 vCPUs (Intel Xeon).", "r²SCAN+U single point (48 atoms, 77 k-points, spin-polarised): 6.4 min on 16 vCPUs (Intel Xeon).", "Together these used 3.4 vCPU-hours."]}}